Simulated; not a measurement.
{"formula": "Ti3O5", "space_group": "Cmcm", "property": "pair of antisites", "of": {"defect": "O and Ti on each other's sites", "charge": 0}, "method": {"name": "r²SCAN+U (U = 1.4 eV on Ti) supercell, relaxed in a fixed cell", "program": "dft", "known_error": "It wasn't checked against measurement; in our tests larger cells changed it by up to 0.52 eV, and may change it by more where the two atoms aren't neighbours or leave their sites."}, "notes": ["Those differ slightly, which adds to the error of any difference between the runs, and can by itself fail a check.", "Only the neutral defect was calculated, though in a crystal with a gap a charged one may cost less.", "An element's sites are numbered in the order in which the structure lists them.", "The remaining notes are on the crystal's structure and ground state.", "r²SCAN+U can choose the wrong magnetic order, or give one to a crystal that really has none.", "A U can give moments to a compound with one d electron that really has none, as it does the metal SrVO₃, and VO₂, whose ions really pair."], "caution": "The crystal's structure or ground state is in some doubt; see the notes after the results.", "values": {"energy_to_exchange_two_nearby_atoms_eV": null}, "structure": {"cell": {"a": 3.76, "b": 9.893, "c": 10.068}, "sites": [["Ti", "4c", 0, 0.2018, 0.25], ["Ti", "8f", 0, 0.1275, 0.5601], ["O", "4c", 0, 0.7815, 0.25], ["O", "8f", 0, 0.0531, 0.1209], ["O", "8f", 0, 0.3188, 0.065]], "relaxed_in": "r²SCAN+U (U = 1.4 eV on Ti)", "starting_structure": "a calculated one from the Materials Project"}, "ground_state": {"method": "r²SCAN+U", "program": "dft", "energy_above_hull_meV_per_atom": 11, "magnetic_order": "antiferromagnetic"}, "notes_on_the_results": {"notes": ["Its energy isn't settled. The relaxation of its likeliest form didn't finish, and that may lie lower than the rest. The crystal itself has a lower form, into which the defect lets it relax. With both atoms back on their own sites, the supercell of 96 atoms relaxes to 7 meV per atom under the crystal, or 0.69 eV in all. There O has moved furthest, by 0.20 Å, and to within 0.1 Å the space group is P1. It changes the moments of atoms over 5.3 Å away by up to 0.3 μB, so the supercell has left the crystal's magnetic state. It changes how the orbitals are filled over 5.3 Å away, so the supercell has left the crystal's state. A pair that lies 2.72 eV above the cheapest fails a check. The crystal itself has a lower form, into which the defect lets it relax. With both atoms back on their own sites, the supercell of 96 atoms relaxes to 10 meV per atom under the crystal, or 0.98 eV in all. There O has moved furthest, by 0.17 Å, and to within 0.1 Å the space group is P1. It changes the moments of atoms over 5.0 Å away by up to 0.3 μB, so the supercell has left the crystal's magnetic state. It changes how the orbitals are filled over 5.0 Å away, so the supercell has left the crystal's state. In a supercell of 96 atoms that repeats every 10.1 Å, the calculation gave 4.42 eV for the exchange of O2–Ti1 (1.96 Å). The swap is set against the supercell relaxed without it, which lies 0.69 eV under the undistorted crystal. A lone swap's energy in this crystal may be very different, so nothing here counts as a value. O3–Ti2 (1.95 Å), O3–Ti1 (2.19 Å), O1–Ti2 (2.11 Å), O1–Ti2 (4.31 Å), O2–Ti2 (3.72 Å), O2–Ti1 (4.51 Å) and O3–Ti2 (2.27 Å) don't count, since on relaxing one of the two atoms goes back to its own site, or to another site of its element, or a like atom takes the site that it left. But the exchange of O1–Ti2 (4.31 Å) then leaves another defect, with an atom of Ti 2.6 Å from the nearest Ti site. That takes only about 1.8 eV, on the relaxation's k-points and with no further check, so the crystal may disorder more easily than its swap suggests.", "The remaining notes are on the crystal's structure and ground state.", "The crystal lies 11 meV per atom above another structure of this formula, one from our own calculations in space group Cmc2_1."]}, "run_times": {"this_property": ["The learned potential PET-OMat, relaxations of a supercell with an antisite pair, 2 runs (96 atoms): 52 s (7 defect positions) and 3.8 min (11 defect positions) on 16 vCPUs.", "r²SCAN+U relaxation in a fixed cell, with its SCF unconverged, 6 runs (96 atoms, 12 k-points, spin-polarised): from 21 min to 3.2 h (24 steps) on 16 vCPUs (AMD EPYC), summing to 6.6 h.", "r²SCAN+U relaxation in a fixed cell, unfinished, 3 runs (96 atoms, 12 k-points, spin-polarised): 5.0 h each on 32 vCPUs (AMD EPYC), summing to 15 h.", "r²SCAN+U relaxation in a fixed cell, 5 runs (96 atoms, 12 k-points, spin-polarised): from 10 min (7 steps) to 54 min (50 steps) on 16 vCPUs (AMD EPYC), summing to 3.2 h.", "r²SCAN+U single point, 6 runs (spin-polarised): from 47 s (32 atoms, 108 k-points) to 8.0 min (96 atoms, 12 k-points) on 16 vCPUs (AMD EPYC), summing to 27 min.", "r²SCAN+U single point, 4 runs (96 atoms, 12 k-points, spin-polarised): 15 to 29 min each on 32 vCPUs (AMD EPYC), summing to 88 min.", "r²SCAN+U single point, with its SCF unconverged, 2 runs (96 atoms, 12 k-points, spin-polarised): 22 to 27 min each on 16 vCPUs (AMD EPYC).", "r²SCAN+U single point, 10 runs (96 atoms, spin-polarised): from 3.2 min (12 k-points) to 15 min (36 k-points) on 16 vCPUs (AMD EPYC), summing to 61 min.", "r²SCAN+U relaxation in a fixed cell, 8 runs (96 atoms, 12 k-points, spin-polarised): from 11 min (16 steps) to 45 min (56 steps) on 16 vCPUs (AMD EPYC), summing to 3.5 h.", "r²SCAN+U relaxation in a fixed cell, unfinished, 3 runs (96 atoms, 12 k-points, spin-polarised): 5.0 h each on 32 vCPUs (AMD EPYC), summing to 15 h.", "r²SCAN+U relaxation in a fixed cell, unfinished (96 atoms, 12 k-points, spin-polarised): 5.0 h on 16 vCPUs (AMD EPYC).", "Together these used 1337 vCPU-hours.", "Its runs, timed or not, include those on the perfect crystal."]}}